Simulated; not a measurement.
{"material": "amorphous SiO₂/largely crystalline HfO₂ with an oxide layer of 75% La and 25% Li", "family": "dipole layers between amorphous silica and largely crystalline hafnia", "design": {"dopant": "La", "codopant": "Li", "share": 25}, "added_cations_1e14_per_cm2": {"La": 5.44, "Li": 1.81}, "method": "Learned potentials made this structure. NEP89 quenched the two films, and PET-MAD relaxed them, and then, with every mass set to 25 u, melted the middle of the stack at 5000 K, held it at 3200 K for 4.5 ps, cooled it to 1400 K in 9 ps and then to 100 K, and relaxed it. r²SCAN at 500 eV (PAW, Γ point, dipole correction) then relaxed it for up to 12 steps, towards 0.12 eV/Å. Atoms tagged 0 stayed where the potentials put them, and those tagged 2 moved as one body. The undoped stacks' and crystalline oxides' values were calculated beforehand in the DFT code, with the same PAW files. A threshold shift is the vacuum step of a blank, which is the same stack with a layer of HfO₂, less this stack's.", "check_against_measurements": "This method missed its check: for six elements, differences between mean shifts were 0.32 V off, where 0.25 was allowed and predicting no change gives 0.44. That supports a large change's direction, and not its size. The other quantities are unchecked. No measured shift was compared for Li.", "limits": "There is no silicon channel, gate metal or fixed charge, and the layer was put at the interface by hand. The potentials have no explicit long-range electrostatics. PET-MAD's energies favour large dipoles more than r²SCAN's do, so it probably exaggerates differences between layers. The slab's free faces can set its gap. The melt's height is fixed by an assumed volume for each oxide, which the added thickness mostly repeats.", "note": "This is one small glass. Its step scatters from glass to glass by 0.6 to 1.2 V, depending on the layer, so only the mean of many is a prediction. A state's shares are as the DFT code divides it among the atoms, and another division would give other shares.", "zero_of_the_shifts": "The blank only adds HfO₂ to HfO₂, which should shift nothing, yet its vacuum step lies 0.26 ± 0.05 V from that of the stack with no layer, for an unknown cause. So the zero of these shifts is unsure by about that much, and those from the blank were mostly more negative than the measured ones.", "threshold_shift_of_all_cells_V": {"mean": -0.738, "standard_error": 0.068, "cells": 127, "mean_from_the_stack_with_no_layer": -0.471}, "r2SCAN": {"vacuum_step_hafnia_less_silica_eV": -0.963, "slab_gap_eV": 3.901, "highest_filled_state_shares": {"O": 0.95, "Si": 0.03, "Hf": 0.0, "La": 0.02, "Li": 0.0}, "lowest_empty_state_shares": {"O": 0.4, "Si": 0.0, "Hf": 0.59, "La": 0.01, "Li": 0.0}, "threshold_shift_V": -0.537, "largest_force_left_eV_per_angstrom": 0.53, "dopants": {"La": {"effective_coordination_number": 5.67, "oxygen_bond_angstrom": 2.442, "share_of_its_oxygens_on_Si": 0.65, "share_of_its_oxygens_on_Hf": 0.48}, "Li": {"effective_coordination_number": 3.9, "oxygen_bond_angstrom": 2.01, "share_of_its_oxygens_on_Si": 0.33, "share_of_its_oxygens_on_Hf": 0.89}}, "Si_O_Si_bridges": 39, "oxygens_on_one_Si": 18, "O_O_bonds": 0}, "structure_from_the_learned_potentials": {"cell_angstrom": [10.5, 10.5, 29.0], "elements": "O Si O O O O Si O O O Si O O O Si O O Si O Si O Si O O O Si O Si Si O Si Si O O O O Si O O O O O Si O O O O O Si Si Si Si O O O O O O O O Si O O Si Si Si O O Si O Si O O Hf O Hf Hf Hf Hf O Hf O Hf Hf O O Hf O Hf O Hf O Hf O O Hf O O O Hf O Hf O O O O O O O O O O Hf O O O O O O O O O O O Hf Hf Hf O Hf O O Hf O O O O Hf O Hf O Hf O O O O La La O La Li O O O O La La O O Li La O O", "tags": "010100001001101001000101011101000010001111011110110101011011111010010011112211221221121212112222111112212221122121222111122212211112121112222121111111111111111111", "positions_angstrom": [[2.121, 7.28, 5.217], [5.985, 8.55, 9.882], [10.264, 1.556, 7.952], [6.98, 6.416, 12.933], [2.691, 8.242, 7.706], [8.355, 8.876, 6.771], [4.831, 10.38, 6.1], [0.05, 10.174, 5.991], [8.018, 10.26, 17.896], [6.27, 8.581, 8.339], [0.687, 0.964, 6.728], [1.877, 9.586, 10.891], [1.047, 2.868, 10.199], [10.127, 7.461, 5.588], [1.246, 8.122, 11.278], [0.096, 8.623, 8.004], [5.405, 4.219, 6.366], [6.038, 5.536, 10.077], [1.073, 3.748, 7.556], [0.381, 2.865, 8.711], [3.674, 9.359, 5.522], [8.325, 3.234, 10.177], [3.021, 3.514, 5.694], [8.984, 0.056, 11.68], [0.8, 4.905, 5.233], [5.54, 5.709, 12.934], [1.661, 6.105, 17.201], [8.321, 1.351, 17.6], [0.868, 6.426, 5.8], [5.13, 5.204, 11.395], [1.425, 3.586, 5.981], [3.498, 0.993, 8.323], [4.831, 1.484, 5.626], [4.603, 10.494, 7.693], [4.389, 8.716, 10.168], [6.742, 6.724, 6.609], [9.913, 8.779, 6.541], [4.023, 2.496, 7.925], [3.473, 0.777, 9.897], [0.358, 4.888, 12.13], [6.717, 9.739, 10.734], [7.264, 4.471, 10.13], [6.857, 8.356, 6.853], [2.19, 7.642, 12.474], [0.121, 10.242, 13.764], [9.383, 3.547, 9.005], [6.51, 7.091, 10.34], [1.055, 6.288, 7.419], [2.999, 7.245, 13.817], [0.231, 5.59, 16.534], [1.317, 7.613, 8.309], [9.571, 9.51, 12.796], [0.813, 2.128, 5.578], [10.251, 8.277, 11.898], [2.126, 0.716, 7.471], [4.028, 10.208, 12.246], [0.956, 2.376, 12.864], [6.137, 9.443, 5.857], [6.75, 0.973, 12.694], [1.332, 7.279, 9.896], [3.475, 9.917, 10.785], [9.209, 3.079, 11.536], [4.545, 7.016, 13.288], [5.452, 5.758, 6.98], [7.505, 0.616, 11.306], [3.242, 7.932, 6.188], [4.287, 6.706, 6.373], [8.396, 8.849, 13.711], [4.372, 2.923, 6.382], [5.309, 5.519, 8.586], [0.364, 3.35, 11.692], [7.409, 2.006, 18.81], [4.45, 9.768, 20.146], [6.035, 5.619, 16.848], [2.591, 3.327, 21.762], [4.341, 4.741, 22.248], [6.11, 3.801, 19.555], [9.579, 5.658, 19.587], [4.34, 9.988, 22.262], [6.095, 5.853, 21.968], [5.751, 7.724, 19.764], [9.59, 3.324, 21.766], [0.84, 4.739, 22.248], [2.531, 5.56, 19.277], [1.534, 0.967, 15.837], [2.59, 0.601, 21.966], [9.416, 9.216, 19.423], [4.34, 8.615, 23.733], [2.504, 8.762, 19.618], [7.837, 3.366, 23.721], [4.497, 9.436, 16.312], [7.572, 6.288, 15.934], [9.592, 2.073, 23.35], [2.59, 8.575, 21.778], [4.337, 3.369, 23.719], [0.842, 9.987, 22.262], [0.813, 9.952, 20.023], [10.355, 9.227, 17.606], [2.686, 9.303, 17.645], [2.875, 4.762, 15.892], [5.794, 8.82, 18.19], [7.843, 4.739, 22.251], [0.84, 6.173, 23.779], [9.688, 5.187, 17.709], [4.341, 0.93, 23.778], [6.088, 3.329, 21.764], [6.088, 8.576, 21.778], [0.86, 4.767, 20.105], [7.875, 1.671, 16.079], [0.841, 0.929, 23.78], [0.844, 3.368, 23.719], [4.332, 4.662, 20.149], [2.591, 7.32, 23.357], [2.96, 4.118, 17.936], [7.846, 6.173, 23.782], [9.59, 0.596, 21.97], [6.093, 0.602, 21.968], [0.738, 4.239, 15.749], [7.619, 9.841, 20.214], [3.851, 7.188, 19.588], [1.238, 7.242, 19.524], [9.592, 5.851, 21.964], [9.589, 8.573, 21.777], [4.341, 6.174, 23.777], [6.072, 0.315, 19.117], [7.839, 9.987, 22.264], [6.091, 2.077, 23.349], [2.398, 5.872, 14.328], [3.953, 2.36, 17.646], [7.941, 4.639, 20.131], [6.221, 6.02, 18.79], [2.592, 2.078, 23.347], [5.776, 3.709, 17.494], [2.59, 5.853, 21.963], [5.099, 0.648, 17.333], [4.949, 2.065, 19.518], [1.102, 0.398, 17.613], [7.841, 0.928, 23.783], [9.592, 7.319, 23.357], [0.841, 8.614, 23.733], [6.093, 7.322, 23.359], [8.373, 3.671, 14.264], [7.836, 8.613, 23.735], [4.594, 0.207, 14.793], [2.434, 1.477, 18.604], [6.186, 2.442, 14.562], [5.965, 9.112, 13.306], [7.514, 1.788, 10.174], [2.357, 0.512, 13.709], [1.671, 7.956, 16.506], [3.011, 8.475, 14.91], [6.094, 8.621, 15.531], [9.93, 1.595, 17.661], [4.256, 6.16, 16.357], [9.108, 5.694, 13.485], [10.011, 2.298, 14.917], [5.36, 4.547, 14.033], [8.695, 7.424, 19.26], [2.906, 1.99, 20.378], [8.412, 8.367, 16.122], [10.211, 6.758, 15.546], [3.775, 2.947, 15.699]]}, "structure_after_r2SCAN": {"cell_angstrom": [10.5, 10.5, 29.0], "elements": "O Si O O O O Si O O O Si O O O Si O O Si O Si O Si O O O Si O Si Si O Si Si O O O O Si O O O O O Si O O O O O Si Si Si Si O O O O O O O O Si O O Si Si Si O O Si O Si O O Hf O Hf Hf Hf Hf O Hf O Hf Hf O O Hf O Hf O Hf O Hf O O Hf O O O Hf O Hf O O O O O O O O O O Hf O O O O O O O O O O O Hf Hf Hf O Hf O O Hf O O O O Hf O Hf O Hf O O O O La La O La Li O O O O La La O O Li La O O", "tags": "010100001001101001000101011101000010001111011110110101011011111010010011112211221221121212112222111112212221122121222111122212211112121112222121111111111111111111", "positions_angstrom": [[2.121, 7.28, 5.217], [6.0, 8.54, 9.877], [10.264, 1.556, 7.952], [7.063, 6.296, 12.841], [2.691, 8.242, 7.706], [8.355, 8.876, 6.771], [4.831, 10.38, 6.1], [0.05, 10.174, 5.991], [7.95, 9.797, 17.669], [6.27, 8.581, 8.339], [0.687, 0.964, 6.728], [1.88, 9.541, 10.818], [1.075, 2.833, 10.173], [10.127, 7.461, 5.588], [1.257, 8.09, 11.243], [0.096, 8.623, 8.004], [5.405, 4.219, 6.366], [6.031, 5.495, 10.077], [1.073, 3.748, 7.556], [0.381, 2.865, 8.711], [3.674, 9.359, 5.522], [8.351, 3.243, 10.169], [3.021, 3.514, 5.694], [9.072, 0.108, 11.676], [0.8, 4.905, 5.233], [5.618, 5.62, 12.91], [1.691, 5.712, 17.018], [8.247, 0.877, 17.386], [0.868, 6.426, 5.8], [5.187, 5.044, 11.41], [1.425, 3.586, 5.981], [3.498, 0.993, 8.323], [4.831, 1.484, 5.626], [4.603, 10.494, 7.693], [4.422, 8.759, 10.193], [6.742, 6.724, 6.609], [9.913, 8.779, 6.541], [4.023, 2.496, 7.925], [3.465, 0.79, 9.891], [0.458, 4.87, 12.058], [6.823, 9.696, 10.689], [7.297, 4.479, 10.089], [6.857, 8.356, 6.853], [2.241, 7.526, 12.351], [0.182, 10.264, 13.796], [9.4, 3.559, 8.994], [6.436, 7.063, 10.362], [1.055, 6.288, 7.419], [3.022, 7.024, 13.658], [0.257, 5.274, 16.336], [1.317, 7.613, 8.309], [9.634, 9.538, 12.794], [0.813, 2.128, 5.578], [10.3, 8.306, 11.911], [2.126, 0.716, 7.471], [3.984, 10.262, 12.232], [0.982, 2.335, 12.823], [6.137, 9.443, 5.857], [6.754, 0.897, 12.632], [1.294, 7.235, 9.872], [3.455, 9.935, 10.776], [9.251, 3.134, 11.525], [4.586, 6.902, 13.148], [5.452, 5.758, 6.98], [7.568, 0.584, 11.277], [3.242, 7.932, 6.188], [4.287, 6.706, 6.373], [8.41, 8.9, 13.653], [4.372, 2.923, 6.382], [5.309, 5.519, 8.586], [0.433, 3.328, 11.656], [7.309, 1.576, 18.535], [4.306, 9.407, 19.88], [6.029, 5.222, 16.305], [2.512, 2.851, 21.47], [4.262, 4.265, 21.956], [6.023, 3.379, 19.049], [9.512, 5.188, 19.334], [4.262, 9.512, 21.969], [6.017, 5.377, 21.676], [5.78, 7.131, 19.428], [9.511, 2.847, 21.474], [0.762, 4.262, 21.956], [2.492, 5.052, 19.01], [2.022, 0.738, 16.115], [2.512, 0.125, 21.673], [9.299, 8.717, 19.2], [4.261, 8.138, 23.441], [2.452, 8.218, 19.392], [7.758, 2.89, 23.429], [4.445, 8.92, 16.164], [7.71, 5.925, 15.687], [9.513, 1.596, 23.058], [2.511, 8.099, 21.486], [4.259, 2.893, 23.427], [0.763, 9.51, 21.969], [0.731, 9.478, 19.727], [10.267, 8.764, 17.399], [2.58, 8.865, 17.48], [2.904, 4.455, 15.622], [5.705, 8.366, 17.975], [7.764, 4.263, 21.959], [0.762, 5.697, 23.487], [9.692, 4.794, 17.447], [4.263, 0.454, 23.486], [6.009, 2.852, 21.472], [6.01, 8.1, 21.486], [0.799, 4.27, 19.816], [7.84, 1.172, 15.848], [0.763, 0.453, 23.488], [0.765, 2.891, 23.427], [4.27, 4.216, 19.84], [2.513, 6.844, 23.065], [2.922, 3.614, 17.613], [7.768, 5.696, 23.49], [9.512, 0.12, 21.678], [6.014, 0.125, 21.676], [0.737, 3.979, 15.451], [7.533, 9.42, 19.949], [3.828, 6.711, 19.322], [1.135, 6.734, 19.326], [9.514, 5.375, 21.672], [9.51, 8.096, 21.485], [4.262, 5.698, 23.485], [5.895, -0.097, 18.915], [7.761, 9.51, 21.971], [6.013, 1.601, 23.057], [2.51, 5.58, 14.061], [3.546, 1.734, 17.238], [7.848, 4.185, 19.819], [6.152, 5.508, 18.362], [2.513, 1.601, 23.055], [5.789, 3.305, 16.958], [2.511, 5.377, 21.671], [4.93, 0.168, 17.154], [4.796, 1.7, 19.096], [1.034, -0.069, 17.641], [7.763, 0.451, 23.491], [9.514, 6.843, 23.065], [0.763, 8.138, 23.441], [6.014, 6.846, 23.067], [8.327, 3.333, 14.206], [7.758, 8.137, 23.443], [4.674, -0.18, 14.704], [2.258, 1.064, 18.638], [6.173, 2.197, 14.553], [5.967, 9.017, 13.196], [7.572, 1.784, 10.171], [2.532, 0.659, 13.792], [1.517, 7.618, 16.271], [2.942, 8.159, 14.828], [6.025, 8.118, 15.335], [9.864, 1.142, 17.413], [4.192, 5.878, 16.252], [9.105, 5.378, 13.403], [9.946, 2.009, 14.845], [5.489, 4.567, 14.156], [8.512, 6.941, 19.057], [3.07, 1.598, 20.156], [8.384, 8.054, 15.912], [10.315, 6.516, 15.395], [3.665, 2.59, 15.219]]}, "run_times": ["melt and quench of 2 cells with the learned potential PET-MAD, 64 runs (162 atoms): 2,010 to 5,324 s each on 4 vCPUs (AMD EPYC, Intel Xeon).", "r²SCAN relaxation, 127 runs (162 atoms): 122 to 1,111 s each on 16 vCPUs (AMD EPYC, Intel Xeon).", "HSE06 single point, 4 runs (162 atoms): 418 to 564 s each on 16 vCPUs (AMD EPYC)."]}